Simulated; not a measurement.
{"formula": "KAgPS3", "space_group": "C2/m", "property": "band gap", "method": {"name": "HSE06, without phonons or spin–orbit coupling, but for the values that name the coupling", "program": "dft", "known_error": "In our tests on 80 compounds of Cu or Ag, HSE06 missed the measured gap by 0.35 eV on average, and was usually too narrow."}, "notes": ["HSE06's band edges were sought on its k-mesh, at points where the ground state's bands lie at or near their edges, and where its own levels pointed to a narrower gap. So a place that symmetry doesn't fix is usually taken from those bands, and is only rough.", "Coordinates of k are in the reciprocal axes of the conventional cell."], "values": {"band_gap_eV": 2.55, "gap_type": "indirect, but nearly direct", "valence_top_at": "zone-boundary point k = (1, 0, −0.5)", "conduction_bottom_at": "near k = (0.48, 0, −0.57)", "least_direct_gap_eV": 2.57, "least_direct_gap_at": "zone-boundary point k = (1, 0, −0.5)", "band_gap_with_spin_orbit_eV": 2.54}, "structure": {"cell": {"a": 11.655, "b": 6.833, "c": 7.952, "beta": 116.8}, "sites": [["K", "4i", 0.1961, 0, 0.7233], ["Ag", "4g", 0, 0.2292, 0], ["P", "4i", 0.4772, 0, 0.3456], ["S", "4i", 0.2878, 0, 0.1826], ["S", "8j", 0.07, 0.2514, 0.3288]], "relaxed_in": "r²SCAN+rVV10", "starting_structure": "a calculated one, made by putting other elements into a structure from the Materials Project or the Crystallography Open Database and relaxing it with the learned potential PET-OMat"}, "ground_state": {"method": "r²SCAN+rVV10", "program": "dft", "energy_above_hull_meV_per_atom": 16, "band_gap_eV": 1.88, "magnetic_order": "none"}, "notes_on_the_results": {"notes": ["The gap with spin–orbit coupling is HSE06's, less the 0.01 eV that the coupling takes from the gap in r²SCAN on this structure.", "The remaining notes are on the crystal's structure and ground state.", "The crystal lies 16 meV per atom above another structure of this formula, one built by analogy with a form of KAgPSe₃, in space group P2_1/c."]}, "run_times": {"this_property": ["HSE06 single point with band energies (12 atoms, 36 k-points, bands at 3 k-points): 18 s on 16 vCPUs (Intel Xeon).", "r²SCAN single point, 2 runs (12 atoms): 6 s (36 k-points) and 27 s (144 k-points) on 4 vCPUs.", "r²SCAN single point with band energies (12 atoms, 36 k-points, bands at 75 k-points): 6 s on 16 vCPUs (AMD EPYC).", "r²SCAN single point with band energies, 2 runs (12 atoms, 36 k-points): 7 s (bands at 11 k-points) and 10 s (bands at 28 k-points) on 4 vCPUs (AMD EPYC).", "r²SCAN+SOC single point with band energies (12 atoms, 36 k-points, with a search for the band edges over many further k-points): 9 s on 16 vCPUs (AMD EPYC).", "Together these used 12 vCPU-minutes.", "Of these, the runs added for a study of the band edges with spin–orbit coupling (methods run: r²SCAN, r²SCAN+SOC) used 7.3 vCPU-minutes.", "A calculation may also rest on runs that weren't added for it."]}}